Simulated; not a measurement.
{"formula": "HgC12N6H8Br2", "space_group": "P-1", "property": "Bader charges", "method": {"name": "r²SCAN+rVV10, with Bader's analysis of the density", "program": "our DFT code", "known_error": "In our tests on over 100 crystals, our DFT code's and VASP's mean charges of an element differed by 0.01 e in the median, and by about 0.3 e at most, in perchlorates, where our DFT code's match a calculation with all the electrons."}, "notes": ["Sites are numbered by element in the order of the structure's list, and are given only where an element's atoms differ by 0.05 e or more.", "A Bader charge is not an oxidation state: in a salt it's usually smaller, and in an alloy it also counts how the atoms share the space.", "Our own script averages the atoms' charges, and gives any maximum of the density on a bond between two like atoms of a non-metal or metalloid to those atoms.", "The values leave out spin–orbit coupling.", "The remaining notes are on the crystal's structure and ground state.", "The gap in r²SCAN+rVV10 is typically 20 to 30% too narrow, by our tests."], "structure": {"cell": {"a": 7.424, "b": 7.664, "c": 7.414, "alpha": 114.87, "beta": 92.88, "gamma": 109.2}, "sites": [["Hg", "1a", 0, 0, 0], ["C", "2i", 0.1505, 0.5072, 0.4194], ["C", "2i", 0.3263, 0.5156, 0.3344], ["C", "2i", 0.3436, 0.486, 0.8101], ["C", "2i", 0.3441, 0.2986, 0.6652], ["C", "2i", 0.4886, 0.703, 0.4099], ["C", "2i", 0.4871, 0.3349, 0.1221], ["N", "2i", 0.0037, 0.3211, 0.3566], ["N", "2i", 0.1489, 0.6869, 0.5625], ["N", "2i", 0.3252, 0.3353, 0.1908], ["H", "2i", 0.216, 0.4944, 0.8724], ["H", "2i", 0.2153, 0.1555, 0.6087], ["H", "2i", 0.4844, 0.8446, 0.5277], ["H", "2i", 0.482, 0.1858, 0.0073], ["Br", "2i", 0.1383, 0.8291, 0.1652]], "relaxed_in": "r²SCAN+rVV10", "starting_structure": "a measured one from the Crystallography Open Database"}, "values": {"mean_charges_e": {"Hg": 0.85, "C": 0.35, "N": -0.82, "H": 0.1, "Br": -0.47}, "charges_of_unlike_sites_e": {"C1": 1.06, "C2": 0.57, "C3": -0.04, "C4": -0.02, "C5": -0.01, "C6": 0.56, "N1": -0.61, "N2": -0.58, "N3": -1.29}, "mean_basin_volumes_Å3": {"Hg": 22.9, "C": 9.5, "N": 13.7, "H": 6.6, "Br": 38.3}}, "ground_state": {"method": "r²SCAN+rVV10", "program": "our DFT code", "energy_above_hull_meV_per_atom": 337, "magnetic_order": "none"}, "notes_on_the_results": {"notes": ["The remaining notes are on the crystal's structure and ground state.", "Its volume ends 6% smaller and its cell's c ends 6% shorter than in the measured structure from which it began. The calculation leaves out thermal and zero-point expansion."]}, "run_times": {"this_property": ["Our DFT code, r²SCAN+rVV10 single point with Bader charges (29 atoms, 120 k-points): 25 s on 16 vCPUs (AMD EPYC)."]}}